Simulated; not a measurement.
{"material": "amorphous AlN", "defect": "B in place of Al", "method": "These results are calculated by density functional theory, in the hybrid HSE06 unless a key names another functional. The film is modelled by 6 periodic cells, with no surface, which were chosen from 12 for a low energy and a wide gap. First the learned potential PET-MAD-S 1.6 quenched them from the melt at about 100 K/ps, with springs to keep hot anions from pairing. r²SCAN then aged each by keeping whichever of over 100 local disturbances lowered it, and r²SCAN+rVV10 relaxed it to zero stress. Plain r²SCAN then relaxed its atoms once more. Each site is a random Al atom of a cell. The film only relaxes about the defect, and isn't melted or annealed with it, so an impurity that was there during growth may be bonded otherwise. Our plane-wave PAW DFT code relaxed each charge at fixed volume and spin, first in r²SCAN (500 eV) from distorted starts and from the neighbouring charges' structures, and then in HSE06 (450 eV) from the best of those, at the k-point (¼, ¼, ¼), with Γ too for the band edges. Spin–orbit coupling and zero-point motion are left out. Charged cells have Kumagai and Oba's correction, and vertical levels that of Gake et al., both in our own code, with the film's dielectric constants from perturbation theory in r²SCAN, at Γ in one to three of its cells.", "known_error": "In our tests, mostly on vacancies, H and main-group guests in oxides and nitrides, a site's thermodynamic level in HSE06 moved by 0.05 eV in VASP at the same structures (root mean square), by 0.2 in a cell four times as large, and by 0.2 with 60% more starts, which moved a mean of six sites by 0.1. Most hardly moved, and a few by 1 eV or more. Those starts moved HSE06's vertical levels by 0.4 eV, and formation energies in both HSE06 and r²SCAN by 0.2, apart from two sites in Si₃N₄. Where we compared them, HSE06's gaps of such cells lay from about 1.5 eV under measured ones (SiO₂ and AlN) to about 1 over (Nb₂O₅), so whether a level near an edge is in a real film's gap isn't settled.", "check_against_measurements": "We found no measured level of an identified defect in an amorphous nitride. In HSE06, eleven vertical levels in amorphous oxides were 0.9 eV from measured absorption, photoemission and detrapping energies (root mean square), which misses our bar of 0.6, though an absorption also has the attraction that these leave out. The error in a change was 1.2 eV, against 2.1 for predicting none. HSE06's thermodynamic levels in two silicate glasses failed against redox potentials in melts: under 80% of pairs were in order, and changes were worse than predicting none. A melt compensates each charge and these cells don't, and the errors follow the defect's charge, by about 1 eV for each unit.", "definitions": "A level is the Fermi level at which two relaxed charges are equal in energy, whatever barrier lies between them. A vertical level keeps the atoms of its first charge, and has no attraction between electron and hole. Each method's edges are its own highest filled and lowest empty levels of the same cell with nothing added. They can be tail states, and they and the film's own traps can lie on the miscoordinated atoms that a fast quench leaves. U is the level at which a charge gains an electron less that at which it loses one. It is given only at sites where every carrier is on or beside the defect, and the spin on the B changes in both steps with no bond between anions made or broken, so its mean needn't be the difference of the mean levels. A carrier counts as spread if under about half of it lies in a sphere of 15 atoms' volume. So small a cell can't hold a shallow, hydrogen-like state. A state with no unpaired electron is spin-restricted. Each method has its own state of each charge, which is the lowest that it found, except that one with a spread carrier has to be 0.7 eV lower to count, and one with a carrier trapped elsewhere 0.5 eV. Charges that weren't tried can be lower, as the film itself can trap further carriers. A bond is any contact within 0.45 Å of the covalent radii's sum that no third atom bridges at over 80°. Formation energies have the Fermi level at the method's own valence edge, and exchange atoms with α-rhombohedral B and fcc Al. They leave out what the glass itself gained, where undoing the defect shows a gain. If the B held all the change, its formal valence would be the charge plus 3. An atom's spin or share is that in its Voronoi cell.", "charges_tried": ["+1", "0", "−1"], "site": "6 of 6", "place_angstrom": [8.36, 4.76, 1.29], "bonds_of_the_Al_that_was_there_in_r2scan": "N at 1.84, N at 1.91, N at 1.91, N at 1.97 Å", "the_host_cells_atoms_by_number_of_bonds_in_r2scan": {"Al": {"4": 51, "5": 3}, "N": {"3": 1, "4": 49, "5": 4}}, "structure_before_relaxing_made_from_the_r2scan_host": {"lattice_angstrom": [[10.345, -0.01, -0.03], [-0.01, 10.449, 0.136], [-0.03, 0.136, 10.866]], "positions_angstrom": {"Al1": [2.64, 5.75, 8.43], "Al2": [3.62, 6.28, 2.15], "Al3": [2.04, 7.48, 6.22], "Al4": [5.3, 8.12, 1.53], "Al5": [7.94, 7.96, 10.66], "Al6": [5.84, 3.14, 5.08], "Al7": [6.92, 2.48, 2.46], "Al8": [7.65, 4.36, 9.12], "Al9": [6.53, 1.86, 7.75], "Al10": [9.34, 6.82, 5.36], "Al11": [10.36, 9.59, 3.05], "Al12": [4.44, 0.67, 1.73], "Al13": [5.62, 0.11, 3.79], "Al14": [2.45, 4.37, 10.92], "Al15": [2.85, 9.92, 7.93], "Al16": [1.67, 7.42, 3.79], "Al17": [7.8, 7.5, 7.73], "Al18": [8.33, 1.03, 4.96], "Al19": [0.64, 2.03, 5.98], "Al20": [1.8, 2.66, 8.92], "Al21": [5.23, 5.73, 10.55], "Al22": [6.14, 2.59, 10.86], "Al23": [9.36, 6.73, 2.47], "Al24": [0.4, 8.05, 8.86], "Al25": [0.54, 1.56, 3.34], "Al26": [3.15, 2.39, 3.88], "Al27": [5.68, 9.65, 6.61], "Al28": [4.69, 4.04, 8.49], "Al29": [10.06, 10.11, 10.99], "Al30": [8.53, 9.84, 7.49], "Al31": [0.27, 9.4, 5.95], "Al32": [2.78, 9.32, 10.89], "Al33": [9.11, 4.09, 4.35], "Al34": [3.48, 5.15, 5.01], "Al35": [10.17, 5.59, 10.41], "Al36": [7.68, 0.61, 10.3], "Al37": [5.56, 6.44, 7.21], "Al38": [9.65, 2.34, 0.02], "Al39": [3.6, 1.76, 6.74], "Al40": [4.8, 7.65, 4.52], "Al41": [7.97, 4.5, 6.61], "Al42": [4.19, 0.7, 9.64], "Al43": [6.62, 5.7, 3.8], "Al44": [1.18, 4.6, 2.5], "Al45": [5.08, 8.02, 9.23], "Al46": [2.92, 10.09, 4.82], "Al47": [0.63, 4.9, 7.14], "Al48": [1.4, 7.38, 0.96], "Al49": [4.95, 3.97, 2.18], "Al50": [7.71, 8.61, 4.57], "Al51": [1.81, 1.55, 1.06], "Al52": [7.67, 10.29, 2.05], "Al53": [9.46, 1.95, 8.0], "N54": [5.98, 4.13, 9.87], "N55": [0.46, 7.91, 2.46], "N56": [3.27, 7.87, 1.24], "N57": [9.7, 2.33, 4.52], "N58": [6.03, 7.5, 10.78], "N59": [3.22, 0.49, 0.4], "N60": [3.07, 8.22, 4.76], "N61": [5.84, 9.87, 2.08], "N62": [0.7, 6.13, 8.79], "N63": [7.28, 4.28, 4.94], "N64": [0.55, 7.65, 5.19], "N65": [1.05, 10.38, 4.45], "N66": [7.84, 1.72, 0.98], "N67": [8.13, 6.94, 3.87], "N68": [2.37, 2.3, 5.52], "N69": [3.87, 0.68, 3.49], "N70": [0.99, 8.83, 10.5], "N71": [4.44, 6.21, 8.76], "N72": [2.98, 4.07, 9.14], "N73": [9.6, 5.1, 5.93], "N74": [1.31, 5.5, 0.75], "N75": [8.6, 8.37, 6.25], "N76": [0.31, 0.53, 1.61], "N77": [4.03, 4.94, 0.94], "N78": [1.45, 8.81, 7.45], "N79": [6.04, 1.22, 9.56], "N80": [8.82, 8.44, 8.93], "N81": [5.07, 6.1, 5.5], "N82": [7.96, 3.04, 7.82], "N83": [8.89, 6.48, 0.65], "N84": [5.23, 2.29, 1.53], "N85": [1.81, 2.74, 2.59], "N86": [3.94, 10.38, 6.47], "N87": [1.17, 2.86, 10.68], "N88": [6.04, 8.19, 7.69], "N89": [8.58, 10.01, 3.69], "N90": [6.69, 1.64, 4.13], "N91": [2.9, 1.29, 8.42], "N92": [3.86, 9.33, 9.39], "N93": [2.34, 5.64, 6.58], "N94": [5.27, 6.83, 2.89], "N95": [7.3, 5.74, 7.82], "N96": [5.13, 2.9, 6.97], "N97": [8.31, 9.46, 0.56], "N98": [9.69, 4.82, 2.73], "N99": [4.41, 3.75, 4.01], "N100": [9.81, 0.56, 6.61], "N101": [7.1, 0.41, 6.77], "N102": [9.38, 1.06, 9.64], "N103": [6.82, 4.38, 2.23], "N104": [5.96, 9.05, 4.88], "N105": [8.92, 4.17, 10.49], "N106": [0.53, 3.06, 7.61], "N107": [2.39, 5.72, 3.46], "B108": [8.36, 4.76, 1.29]}}, "gap_in_hse06_ev": 3.47, "gap_in_r2scan_ev": 2.75, "levels": [{"charges": "+1/0", "above_valence_edge_in_hse06_ev": 0.71, "below_conduction_edge_in_hse06_ev": 2.76, "above_valence_edge_in_r2scan_ev": 0.23, "notes_on_hse06": ["Here a carrier lies mainly on the film's atoms beyond the defect's first neighbours at charge +1, in a trap that the film has anyway or that the defect made."]}, {"charges": "0/−1", "above_valence_edge_in_hse06_ev": 3.35, "below_conduction_edge_in_hse06_ev": 0.12, "above_valence_edge_in_r2scan_ev": 2.72, "notes_on_hse06": ["Here a carrier lies mainly on the film's atoms beyond the defect's first neighbours at charge −1, in a trap that the film has anyway or that the defect made."]}], "states_in_hse06": [{"charge": "+1", "unpaired_electrons": 1, "carriers": "some trapped elsewhere in the film", "lowest_of_the_charges_tried_at_fermi_levels": "below 0.71 eV", "formation_energy_in_r2scan_ev": 1.79, "correction_included_in_hse06_ev": 0.1, "bonds_of_the_added_B": "N at 1.51, N at 1.51, N at 1.55 Å", "atoms_with_most_spin": [{"atom": "N81", "spin": 0.79, "from_the_added_atom_angstrom": 6.0, "bonds": "Al at 1.84, Al at 1.91, Al at 1.95 Å"}], "other_minima": [{"uncorrected_energy_over_this_in_hse06_ev": 0.18, "unpaired_electrons": 1}, {"uncorrected_energy_over_this_in_hse06_ev": 0.65, "unpaired_electrons": 1, "carriers": "on or beside the defect"}], "unpaired_electrons_tried_in_either_method": [1], "starts": {"HSE06": 4, "r²SCAN": 10}, "largest_force_ev_per_angstrom": 0.011, "relaxed_positions_of_atoms_that_moved_over_0.15_angstrom": {"Al7": [7.06, 2.54, 2.4], "Al23": [9.41, 6.58, 2.46], "Al34": [3.31, 4.96, 5.06], "Al37": [5.49, 6.44, 7.35], "Al43": [6.88, 5.7, 3.44], "N63": [7.24, 4.39, 4.83], "N68": [2.43, 2.53, 5.51], "N81": [4.77, 6.08, 5.69], "N83": [8.71, 6.29, 0.69], "N98": [9.88, 4.89, 2.96], "N103": [7.1, 4.47, 1.91], "N105": [8.72, 4.22, 10.61], "B108": [8.11, 4.92, 0.88]}}, {"charge": "0", "unpaired_electrons": 0, "lowest_of_the_charges_tried_at_fermi_levels": "above 0.71 eV and below 3.35 eV", "formation_energy_in_r2scan_ev": 2.02, "bonds_of_the_added_B": "N at 1.51, N at 1.51, N at 1.56 Å", "unpaired_electrons_tried_in_either_method": [0], "starts": {"HSE06": 1, "r²SCAN": 11}, "largest_force_ev_per_angstrom": 0.033, "relaxed_positions_of_atoms_that_moved_over_0.15_angstrom": {"Al7": [7.04, 2.55, 2.41], "Al23": [9.38, 6.56, 2.48], "Al43": [6.78, 5.72, 3.59], "N83": [8.69, 6.29, 0.71], "N98": [9.9, 4.88, 2.98], "N103": [7.07, 4.48, 1.93], "N105": [8.71, 4.22, 10.63], "B108": [8.08, 4.92, 0.9]}}, {"charge": "−1", "unpaired_electrons": 1, "carriers": "some trapped elsewhere in the film", "lowest_of_the_charges_tried_at_fermi_levels": "above 3.35 eV", "formation_energy_in_r2scan_ev": 4.74, "correction_included_in_hse06_ev": 0.24, "bonds_of_the_added_B": "N at 1.50, N at 1.51, N at 1.57 Å", "shortest_new_or_shortened_unbridged_contacts_between_the_films_cations": ["Al30–Al36 at 2.81 Å"], "atoms_with_most_spin": [{"atom": "Al36", "spin": 0.28, "from_the_added_atom_angstrom": 5.1, "bonds": "N at 1.90, N at 1.91, N at 1.97, Al at 2.81 Å"}, {"atom": "Al30", "spin": 0.22, "from_the_added_atom_angstrom": 6.5, "bonds": "N at 1.88, N at 1.89, N at 1.95, Al at 2.81 Å"}], "other_minima": [{"uncorrected_energy_over_this_in_hse06_ev": 0.31, "unpaired_electrons": 1}], "unpaired_electrons_tried_in_either_method": [1], "starts": {"HSE06": 3, "r²SCAN": 12}, "largest_force_ev_per_angstrom": 0.014, "relaxed_positions_of_atoms_that_moved_over_0.15_angstrom": {"Al7": [7.04, 2.57, 2.38], "Al23": [9.37, 6.56, 2.52], "Al30": [8.4, 9.91, 7.47], "Al36": [7.74, 0.35, 9.91], "Al38": [9.52, 2.36, 0.12], "Al43": [6.76, 5.72, 3.62], "N80": [8.87, 8.15, 9.02], "N83": [8.7, 6.28, 0.77], "N98": [9.91, 4.88, 3.01], "N101": [7.06, 0.49, 6.52], "N103": [7.05, 4.5, 1.95], "N105": [8.71, 4.24, 10.64], "B108": [8.07, 4.93, 0.93]}}]}